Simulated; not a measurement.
{"formula": "Yb2(C2O4)(HPO3)2·4H2O", "space_group": "P-1", "property": "effective masses", "method": {"name": "r²SCAN without spin–orbit coupling or phonons, as the bare bands' conductivity masses, averaged over each edge's carriers at 300 K", "program": "The DFT code and BoltzTraP2 26.3.1"}, "notes": ["A carrier's mass is the harmonic mean over directions.", "The distance to the next band is the least at one k-point, among the states within 0.1 eV of the edge.", "A density-of-states mass is that of one band with both spins which would hold as many carriers.", "Spin–orbit coupling on its heavy atoms can change the masses markedly.", "The moments are held in their order, which a real crystal may have lost at 300 K. Another order, even of nearly the same energy, can halve or double a heavy mass.", "Values are capped at 50 mₑ. A heavier mass is only rough, and the interpolation's noise can make it far too light.", "Coordinates of k are in the reciprocal axes of the conventional cell.", "The remaining notes are on the crystal's structure and ground state.", "r²SCAN binds trivalent Yb too weakly, by about 0.6 eV for each Yb atom beyond its usual error, and divalent YbCl₂ by 0.4, in our tests against measurement. It also puts Yb's filled 4f levels too high, which narrows the gap of a compound of divalent Yb or closes it.", "Beside the open 4f shell of trivalent Ce, Eu or Yb, the gap in r²SCAN usually opens at the 4f levels, and was 4 to 8 times too narrow in our tests on five oxides.", "With spin–orbit coupling a gap in r²SCAN is usually too narrow, so it needn't be nearer the real one than the gap without.", "r²SCAN can choose the wrong magnetic order, or give one to a crystal that really has none."], "caution": "Some of these results are doubtful; see the notes after them.", "values": {"electron_mass_mₑ": 47, "electron_masses_by_direction_mₑ": {"at 9° from [101]": 23, "at 12° from the normal to the ac plane": "over 50", "at 12° from [10−1]": "over 50"}, "electron_density_of_states_mass_mₑ": 15, "effective_density_of_conduction_states_at_300_K_per_cm3": 1.4e+21, "conduction_bottom_at": "zone-boundary point k = (0, 0.5, −0.5)", "distance_to_the_next_conduction_band_of_its_spin_eV": 0.0, "distance_to_the_conduction_bottom_of_the_other_spin_eV": 3.22, "hole_mass_mₑ": 6.4, "hole_masses_by_direction_mₑ": {"at 21° from [1−10]": 3.4, "at 20° from [111]": 7.7, "at 18° from [01−1]": 24}, "hole_density_of_states_mass_mₑ": 4.7, "effective_density_of_valence_states_at_300_K_per_cm3": 2.5e+20, "valence_top_at": "zone-boundary point k = (0, 0.5, −0.5)", "distance_to_the_next_valence_band_of_its_spin_eV": 0.02, "distance_to_the_valence_top_of_the_other_spin_eV": 0.16}, "structure": {"cell": {"a": 6.391, "b": 6.794, "c": 7.49, "alpha": 110.76, "beta": 94.76, "gamma": 91}, "sites": [["Yb", "2i", 0.1239, 0.2199, 0.4338], ["H", "2i", 0.1695, 0.5164, 0.8153], ["H", "2i", 0.2766, 0.3208, 0.8532], ["H", "2i", 0.3903, 0.7082, 0.2922], ["H", "2i", 0.5481, 0.1549, 0.9346], ["H", "2i", 0.5436, 0.7612, 0.8694], ["C", "2i", 0.0681, 0.9092, -0.0002], ["P", "2i", 0.3317, 0.7438, 0.4757], ["O", "2i", 0.0662, 0.7591, 0.8421], ["O", "2i", 0.1699, 0.9247, 0.1541], ["O", "2i", 0.1788, 0.5634, 0.4651], ["O", "2i", 0.1975, 0.9399, 0.5349], ["O", "2i", 0.2003, 0.3677, 0.7572], ["O", "2i", 0.4242, 0.2152, 0.9952], ["O", "2i", 0.468, 0.2315, 0.3927]], "relaxed_in": "r²SCAN", "starting_structure": "a measured one from the Crystallography Open Database"}, "ground_state": {"method": "r²SCAN", "program": "dft", "energy_above_hull_meV_per_atom": 109, "magnetic_order": "ferromagnetic", "kind_of_order_is_decided_in_this_method": false}, "notes_on_the_results": {"notes": ["Electrons, whose edge lies at the zone-boundary point k = (0, 0.5, −0.5): 22.8 mₑ at 9° from [101], 60 at 12° from the normal to the ac plane and 250 at 12° from [10−1], with a harmonic mean of 46.5. Their density-of-states mass, that of one band with both spins which would hold as many carriers as all their valleys do, is 14.9 mₑ. At the edge's own wavevector, the next band of its spin lies 0.10 eV higher. Among the states within 0.1 eV of the edge, that vertical distance falls to zero. The other spin's edge lies about 3.22 eV higher.", "HSE06 puts the valence top at zone-boundary point k = (0.5, −0.5, 0), so the holes' masses may differ from these.", "The gap of these bands, 0.89 eV, is well under HSE06's, 4.67, so their edges may be other states than the real ones, or have other shapes.", "The remaining notes are on the crystal's structure and ground state.", "The magnetic order is undecided, since the lowest states are too close to rank with confidence.", "The gap depends on the order: in r²SCAN and on the same k-points, another state, with opposed spins and no net moment, has a gap that is 0.10 eV wider."], "on_the_method": {"known_error": "We have no test on magnets or on bands as narrow as its electrons' and holes', whose masses depend strongly on the functional, and whose real carriers often hop as small polarons."}}, "run_times": {"this_property": ["r²SCAN single point with band energies, 5 runs (30 atoms, 144 k-points, spin-polarised): from 1.8 min (bands at 1 k-point) to 2.7 min (bands at 320 k-points) on 16 vCPUs (AMD EPYC), summing to 11 min.", "BoltzTraP2, band interpolation and Boltzmann transport (30 atoms, 13 bands, 346 irreducible k-points): 5 s on 4 vCPUs (AMD EPYC).", "Together these used 3.0 vCPU-hours."]}}